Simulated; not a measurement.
{"material": "amorphous SiO₂/largely crystalline HfO₂ with an oxide layer of 75% W and 25% Lu", "family": "dipole layers between amorphous silica and largely crystalline hafnia", "design": {"dopant": "Lu", "codopant": "W", "share": 75}, "added_cations_1e14_per_cm2": {"Lu": 1.81, "W": 5.44}, "method": "Learned potentials made this structure. NEP89 quenched the two films, and PET-MAD relaxed them, and then, with every mass set to 25 u, melted the middle of the stack at 5000 K, held it at 3200 K for 4.5 ps, cooled it to 1400 K in 9 ps and then to 100 K, and relaxed it. r²SCAN at 500 eV (PAW, Γ point, dipole correction) then relaxed it for up to 12 steps, towards 0.12 eV/Å. Atoms tagged 0 stayed where the potentials put them, and those tagged 2 moved as one body. The undoped stacks' and crystalline oxides' values were calculated beforehand in the DFT code, with the same PAW files. A threshold shift is the vacuum step of a blank, which is the same stack with a layer of HfO₂, less this stack's.", "check_against_measurements": "This method missed its check: for six elements, differences between mean shifts were 0.32 V off, where 0.25 was allowed and predicting no change gives 0.44. That supports a large change's direction, and not its size. The other quantities are unchecked. No measured shift was compared for Lu. No measured shift was compared for W.", "limits": "There is no silicon channel, gate metal or fixed charge, and the layer was put at the interface by hand. The potentials have no explicit long-range electrostatics. PET-MAD's energies favour large dipoles more than r²SCAN's do, so it probably exaggerates differences between layers. The slab's free faces can set its gap. The melt's height is fixed by an assumed volume for each oxide, which the added thickness mostly repeats.", "note": "This is one small glass. Its step scatters from glass to glass by 0.6 to 1.2 V, depending on the layer, so only the mean of many is a prediction. A state's shares are as the DFT code divides it among the atoms, and another division would give other shares.", "zero_of_the_shifts": "The blank only adds HfO₂ to HfO₂, which should shift nothing, yet its vacuum step lies 0.26 ± 0.05 V from that of the stack with no layer, for an unknown cause. So the zero of these shifts is unsure by about that much, and those from the blank were mostly more negative than the measured ones. This layer's mean shift is negative from the blank and positive from the stack with no layer, so the calculation doesn't show which way it moves a threshold.", "threshold_shift_of_all_cells_V": {"mean": -0.038, "standard_error": 0.074, "cells": 126, "mean_from_the_stack_with_no_layer": 0.243}, "r2SCAN": {"vacuum_step_hafnia_less_silica_eV": -3.395, "slab_gap_eV": 1.783, "highest_filled_state_shares": {"O": 0.95, "Si": 0.05, "Hf": 0.0, "Lu": 0.0, "W": 0.0}, "lowest_empty_state_shares": {"O": 0.42, "Si": 0.01, "Hf": 0.03, "Lu": 0.01, "W": 0.53}, "threshold_shift_V": 1.009, "largest_force_left_eV_per_angstrom": 0.092, "dopants": {"Lu": {"effective_coordination_number": 4.7, "oxygen_bond_angstrom": 2.181, "share_of_its_oxygens_on_Si": 0.1, "share_of_its_oxygens_on_Hf": 0.4}, "W": {"effective_coordination_number": 4.41, "oxygen_bond_angstrom": 1.831, "share_of_its_oxygens_on_Si": 0.15, "share_of_its_oxygens_on_Hf": 0.38}}, "Si_O_Si_bridges": 46, "oxygens_on_one_Si": 5, "O_O_bonds": 0}, "structure_from_the_learned_potentials": {"cell_angstrom": [10.5, 10.5, 30.0], "elements": "O Si Si Si O O O Si O O O Si Si O Si O Si Si Si O Si O O Si O O O Si Si O O O O O Si O O Si O O Si O O O O Si O O Si O O O O Si O Si O O O Si Si O O Si O O O O O O O O Hf O O Hf O O O O Hf O O Hf Hf O Hf O O O Hf O Hf O O O O O Hf O Hf O O O Hf O O Hf O O Hf Hf O O Hf O O O O Hf Hf O O O O Hf O Hf O O Hf O O O Hf O O O Hf O Hf O O Hf Lu O O O W W O W O O O W O O Lu W O O O W O O O O O O O O O", "tags": "11100011111001000110111001011001110001011000001100101011000001110010000121212211121221122211111221212111221211112122221122111122221211222222112111111111111111111111111111111", "positions_angstrom": [[4.672, 3.157, 12.206], [5.28, 4.241, 13.235], [6.54, 7.22, 9.245], [1.159, 3.825, 5.795], [6.919, 7.622, 5.811], [6.469, 1.469, 6.032], [10.278, 4.163, 9.738], [7.514, 5.704, 11.564], [9.744, 0.943, 9.61], [10.206, 2.419, 11.664], [3.507, 9.276, 10.972], [8.874, 3.632, 6.121], [10.361, 4.846, 8.296], [9.811, 0.942, 15.079], [3.841, 4.795, 5.599], [1.033, 4.197, 7.382], [7.846, 0.888, 6.71], [8.178, 1.127, 9.772], [4.209, 10.273, 9.892], [4.77, 3.497, 5.2], [6.769, 9.481, 10.991], [7.449, 8.134, 10.532], [5.774, 9.066, 12.244], [8.081, 8.376, 6.695], [1.217, 0.791, 8.032], [5.099, 7.311, 10.285], [1.856, 8.238, 7.213], [4.549, 8.17, 11.553], [0.447, 0.018, 9.185], [8.982, 2.022, 6.414], [10.392, 9.069, 8.665], [4.014, 5.079, 13.902], [7.718, 0.292, 11.095], [9.723, 9.382, 13.029], [2.26, 1.358, 6.929], [3.602, 4.779, 7.198], [3.718, 9.927, 8.423], [9.293, 3.46, 10.811], [2.317, 4.683, 5.007], [8.031, 2.702, 10.11], [3.785, 2.763, 10.921], [7.567, 8.204, 8.254], [1.594, 2.268, 5.781], [10.159, 4.002, 5.169], [4.715, 6.122, 5.277], [6.066, 3.047, 6.083], [6.169, 5.32, 12.402], [5.779, 9.966, 9.792], [0.318, 7.854, 7.688], [0.245, 6.421, 8.462], [1.326, 0.298, 10.548], [8.157, 9.908, 6.154], [2.226, 2.716, 11.355], [4.162, 3.597, 8.141], [8.209, 6.854, 12.592], [3.758, 6.632, 14.158], [7.372, 3.883, 5.559], [3.384, 2.216, 7.742], [7.768, 0.681, 8.295], [3.17, 9.232, 7.046], [5.41, 7.195, 6.287], [4.014, 3.839, 9.726], [7.233, 5.833, 9.968], [1.094, 1.588, 11.532], [5.585, 6.609, 7.802], [2.811, 0.039, 6.153], [4.131, 1.301, 10.376], [9.612, 7.793, 6.568], [8.996, 4.578, 7.443], [4.389, 8.449, 6.355], [5.712, 3.369, 7.655], [3.732, 7.427, 12.771], [4.193, 0.024, 24.565], [2.536, 4.586, 18.906], [5.666, 0.026, 23.18], [3.3, 10.493, 20.834], [2.901, 8.782, 24.937], [8.186, 7.024, 22.985], [4.366, 1.747, 21.099], [7.029, 8.939, 21.128], [0.609, 1.672, 19.695], [8.189, 3.525, 22.986], [7.754, 8.045, 14.97], [4.193, 3.525, 24.567], [6.777, 5.278, 23.471], [4.364, 5.257, 21.241], [0.612, 5.415, 19.503], [5.66, 7.026, 23.177], [0.094, 1.775, 24.988], [0.094, 8.776, 24.99], [5.805, 1.8, 19.592], [9.597, 5.286, 21.007], [8.559, 3.538, 20.846], [7.053, 1.735, 21.277], [1.773, 5.167, 21.28], [2.94, 0.026, 22.979], [5.341, 8.774, 24.993], [1.801, 8.837, 21.338], [9.445, 3.525, 24.568], [1.88, 7.092, 19.484], [1.527, 5.28, 23.466], [1.81, 1.794, 21.331], [2.612, 2.181, 18.967], [4.978, 7.253, 15.088], [1.53, 1.777, 23.464], [0.409, 7.028, 23.175], [10.294, 3.488, 19.4], [6.78, 1.775, 23.473], [4.878, 10.467, 19.316], [9.592, 1.751, 21.105], [5.763, 8.584, 19.518], [8.534, 7.033, 20.865], [5.665, 3.526, 23.18], [7.103, 5.242, 21.385], [1.53, 8.778, 23.463], [0.414, 0.027, 23.174], [0.092, 5.277, 24.99], [5.339, 5.276, 24.993], [7.976, 2.057, 16.822], [3.175, 3.513, 20.876], [9.443, 7.026, 24.567], [8.191, 0.019, 22.987], [4.726, 3.592, 19.501], [9.599, 8.794, 21.115], [2.431, 6.831, 15.155], [8.449, 0.037, 20.905], [2.938, 3.528, 22.983], [9.448, 0.023, 24.566], [8.152, 5.278, 24.941], [8.154, 1.778, 24.942], [0.612, 8.687, 19.648], [2.898, 5.281, 24.936], [2.634, 2.835, 16.429], [7.202, 3.631, 19.303], [6.779, 8.776, 23.47], [2.934, 7.035, 22.981], [0.413, 3.528, 23.175], [2.902, 1.778, 24.936], [4.19, 7.027, 24.565], [5.342, 1.775, 24.993], [3.239, 6.974, 20.908], [1.871, 10.402, 15.373], [8.152, 8.775, 24.943], [5.87, 5.307, 19.829], [6.512, 3.612, 16.423], [6.202, 8.487, 17.405], [0.941, 8.357, 17.367], [4.706, 4.812, 17.088], [0.408, 10.395, 14.295], [9.632, 7.571, 13.501], [6.072, 3.58, 14.461], [3.585, 3.566, 17.734], [1.233, 0.872, 12.994], [1.952, 10.302, 19.226], [0.219, 1.365, 17.556], [6.546, 7.39, 16.027], [9.864, 10.47, 19.311], [7.128, 6.943, 19.447], [2.261, 0.804, 17.216], [0.873, 7.046, 16.142], [8.641, 4.551, 11.787], [0.733, 5.707, 17.297], [4.635, 6.918, 19.328], [8.904, 0.738, 17.587], [0.2, 8.567, 14.967], [4.326, 8.727, 21.041], [5.044, 2.239, 17.533], [0.431, 6.952, 12.618], [7.538, 0.578, 19.001], [8.708, 9.755, 16.803], [9.95, 6.39, 15.094], [7.132, 5.799, 16.536], [9.879, 7.059, 19.289]]}, "structure_after_r2SCAN": {"cell_angstrom": [10.5, 10.5, 30.0], "elements": "O Si Si Si O O O Si O O O Si Si O Si O Si Si Si O Si O O Si O O O Si Si O O O O O Si O O Si O O Si O O O O Si O O Si O O O O Si O Si O O O Si Si O O Si O O O O O O O O Hf O O Hf O O O O Hf O O Hf Hf O Hf O O O Hf O Hf O O O O O Hf O Hf O O O Hf O O Hf O O Hf Hf O O Hf O O O O Hf Hf O O O O Hf O Hf O O Hf O O O Hf O O O Hf O Hf O O Hf Lu O O O W W O W O O O W O O Lu W O O O W O O O O O O O O O", "tags": "11100011111001000110111001011001110001011000001100101011000001110010000121212211121221122211111221212111221211112122221122111122221211222222112111111111111111111111111111111", "positions_angstrom": [[4.937, 3.052, 12.088], [5.572, 4.142, 13.085], [6.563, 7.13, 9.163], [1.159, 3.825, 5.795], [6.919, 7.622, 5.811], [6.469, 1.469, 6.032], [10.309, 4.098, 9.705], [7.646, 5.75, 11.417], [9.78, 0.947, 9.608], [10.315, 2.425, 11.666], [3.589, 9.206, 10.976], [8.874, 3.632, 6.121], [10.361, 4.846, 8.296], [10.078, 0.556, 15.173], [3.841, 4.795, 5.599], [1.033, 4.197, 7.382], [7.846, 0.888, 6.71], [8.211, 1.069, 9.775], [4.282, 10.198, 9.875], [4.77, 3.497, 5.2], [6.851, 9.341, 10.963], [7.516, 7.954, 10.56], [5.856, 8.942, 12.218], [8.081, 8.376, 6.695], [1.217, 0.791, 8.032], [5.161, 7.22, 10.238], [1.856, 8.238, 7.213], [4.629, 8.067, 11.506], [0.47, 0.008, 9.182], [8.982, 2.022, 6.414], [10.392, 9.069, 8.665], [4.288, 4.877, 13.83], [7.799, 0.145, 11.059], [10.101, 9.229, 12.891], [2.26, 1.358, 6.929], [3.602, 4.779, 7.198], [3.718, 9.927, 8.423], [9.346, 3.408, 10.796], [2.317, 4.683, 5.007], [8.05, 2.62, 10.202], [3.922, 2.695, 10.887], [7.567, 8.204, 8.254], [1.594, 2.268, 5.781], [10.159, 4.002, 5.169], [4.715, 6.122, 5.277], [6.066, 3.047, 6.083], [6.326, 5.363, 12.316], [5.84, 9.816, 9.775], [0.318, 7.854, 7.688], [0.245, 6.421, 8.462], [1.371, 0.28, 10.545], [8.157, 9.908, 6.154], [2.386, 2.654, 11.401], [4.162, 3.597, 8.141], [8.458, 6.808, 12.501], [4.074, 6.437, 14.053], [7.372, 3.883, 5.559], [3.384, 2.216, 7.742], [7.768, 0.681, 8.295], [3.17, 9.232, 7.046], [5.41, 7.195, 6.287], [4.052, 3.817, 9.729], [7.309, 5.742, 9.82], [1.19, 1.589, 11.508], [5.585, 6.609, 7.802], [2.811, 0.039, 6.153], [4.252, 1.231, 10.34], [9.612, 7.793, 6.568], [8.996, 4.578, 7.443], [4.389, 8.449, 6.355], [5.712, 3.369, 7.655], [3.86, 7.269, 12.715], [4.704, -0.181, 24.33], [3.001, 4.365, 18.682], [6.177, -0.18, 22.945], [3.798, 10.296, 20.588], [3.412, 8.576, 24.702], [8.697, 6.818, 22.75], [4.87, 1.554, 20.859], [7.527, 8.729, 20.912], [1.092, 1.471, 19.456], [8.7, 3.319, 22.752], [8.134, 7.909, 14.831], [4.705, 3.319, 24.332], [7.289, 5.072, 23.236], [4.865, 5.039, 21.016], [1.083, 5.205, 19.282], [6.172, 6.82, 22.943], [0.606, 1.569, 24.753], [0.605, 8.57, 24.755], [6.311, 1.598, 19.352], [10.087, 5.081, 20.792], [9.058, 3.327, 20.612], [7.549, 1.552, 21.053], [2.275, 4.963, 21.056], [3.451, -0.18, 22.744], [5.852, 8.568, 24.758], [2.296, 8.634, 21.102], [9.956, 3.319, 24.333], [2.354, 6.876, 19.253], [2.038, 5.074, 23.231], [2.31, 1.576, 21.094], [3.103, 1.96, 18.744], [5.367, 7.039, 14.891], [2.042, 1.571, 23.229], [0.921, 6.822, 22.94], [10.766, 3.276, 19.186], [7.292, 1.569, 23.238], [5.368, 10.268, 19.095], [10.097, 1.537, 20.892], [6.239, 8.375, 19.31], [9.02, 6.841, 20.633], [6.176, 3.32, 22.946], [7.603, 5.032, 21.153], [2.041, 8.572, 23.228], [0.926, -0.179, 22.939], [0.603, 5.071, 24.755], [5.85, 5.071, 24.758], [8.352, 1.781, 16.624], [3.672, 3.305, 20.632], [9.954, 6.82, 24.332], [8.703, -0.187, 22.752], [5.216, 3.395, 19.25], [10.091, 8.6, 20.886], [2.807, 6.623, 15.108], [8.944, -0.157, 20.659], [3.449, 3.322, 22.748], [9.959, -0.183, 24.332], [8.663, 5.072, 24.706], [8.666, 1.572, 24.707], [1.091, 8.484, 19.413], [3.409, 5.076, 24.702], [3.087, 2.626, 16.199], [7.695, 3.437, 19.071], [7.29, 8.57, 23.236], [3.445, 6.829, 22.746], [0.924, 3.322, 22.94], [3.413, 1.572, 24.701], [4.702, 6.822, 24.331], [5.853, 1.569, 24.758], [3.722, 6.756, 20.666], [2.242, 10.179, 15.175], [8.663, 8.569, 24.708], [6.363, 5.097, 19.604], [6.98, 3.417, 16.177], [6.551, 8.282, 17.211], [1.283, 8.133, 17.187], [5.14, 4.612, 16.832], [0.717, 10.186, 14.194], [9.97, 7.382, 13.319], [6.469, 3.465, 14.236], [4.057, 3.353, 17.491], [1.33, 0.887, 12.994], [2.456, 10.074, 18.98], [0.73, 1.15, 17.343], [6.927, 7.192, 15.835], [10.356, 10.271, 19.077], [7.607, 6.744, 19.227], [2.776, 0.568, 16.989], [1.2, 6.811, 15.98], [8.72, 4.553, 11.721], [1.083, 5.45, 17.115], [5.116, 6.701, 19.115], [9.398, 0.488, 17.305], [0.633, 8.325, 14.754], [4.812, 8.52, 20.814], [5.494, 2.032, 17.293], [0.68, 6.729, 12.349], [8.045, 0.415, 18.802], [9.086, 9.4, 16.792], [10.295, 6.184, 14.894], [7.546, 5.611, 16.355], [10.352, 6.849, 19.082]]}, "run_times": ["melt and quench of 2 cells with the learned potential PET-MAD, 64 runs (173 atoms): 2,756 to 6,761 s each on 4 vCPUs (AMD EPYC, Intel Xeon).", "r²SCAN relaxation, 127 runs (173 atoms): 136 to 1,190 s each on 16 vCPUs (AMD EPYC, Intel Xeon).", "HSE06 single point, 4 runs (173 atoms): 491 to 932 s each on 16 vCPUs (AMD EPYC, Intel Xeon)."]}